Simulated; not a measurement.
{"formula": "ScNbZn17", "space_group": "R3m", "property": "plasma frequency and Fermi velocity", "method": {"name": "r²SCAN", "program": "The DFT code and BoltzTraP2 26.3.1", "known_error": "In our tests on 28 metals, its plasma frequencies missed the measured ones by 13% in the median and were mostly too high, most of all in the magnets Fe and FeSn, at 1.7 and 2.6 times the measured."}, "notes": ["BoltzTraP2 interpolated the bands from 663 irreducible k-points. The sums over the Fermi surface are at 300 K, without spin–orbit coupling. The plasma frequency is Drude's, unscreened. All electrons are taken to have one mean free path λ, which isn't calculated. Correlations that make electrons heavier are left out."], "values": {"plasma_frequency_eV": 3.23, "rms_fermi_velocity_1e5_m_per_s": 4.75, "resistivity_times_mean_free_path_1e-16_ohm_m2": 24.1, "lowest_plasma_frequency_eV": 3.13, "highest_plasma_frequency_eV": 3.42, "resistivity_times_mean_free_path_along_best_axis_1e-16_ohm_m2": 23.2, "resistivity_times_mean_free_path_along_worst_axis_1e-16_ohm_m2": 24.6}, "structure": {"cell": {"a": 8.667, "c": 12.765}, "sites": [["Sc", "3a", 0, 0, -0.0021], ["Nb", "3a", 0, 0, 0.3355], ["Zn", "3a", 0, 0, 0.5591], ["Zn", "3a", 0, 0, 0.7606], ["Zn", "9b", 0.1676, 0.8324, 0.1464], ["Zn", "9b", 0.1722, 0.8278, 0.4998], ["Zn", "9b", 0.1801, 0.8199, 0.845], ["Zn", "18c", 0.03, 0.3606, 0.3308]], "relaxed_in": "r²SCAN", "starting_structure": "a calculated one from the Alexandria database"}, "ground_state": {"method": "r²SCAN", "program": "dft", "energy_above_hull_meV_per_atom": 46, "magnetic_order": "none"}, "notes_on_the_results": {"notes": ["The plasma frequency is 3.13 eV in the ab plane and 3.42 along c, with a root mean square of 3.23. On their own k-mesh, these sums have 0.26 states per eV and atom at the Fermi level.", "The resistivity times λ is 24.6 × 10⁻¹⁶ Ω m² in the ab plane and 23.2 along c, with a harmonic mean of 24.1."]}, "run_times": {"this_property": ["r²SCAN single point with band energies, 7 runs (19 atoms, 175 k-points): from 16 s (bands at 44 k-points) to 1.9 min (bands at 663 k-points) on 16 vCPUs, summing to 6.3 min.", "BoltzTraP2, band interpolation and Boltzmann transport, 4 runs (19 atoms, 5 bands): from 2 s (44 irreducible k-points) to 5 s (663 irreducible k-points) on 4 vCPUs (AMD EPYC), summing to 12 s.", "Together these used 1.7 vCPU-hours."]}}